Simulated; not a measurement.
{"step": "Ti(HBr)(NH)* → Ti(NH)* + HBr*", "face": "TiN(100)", "about": "Part of a network of reactions for the thermal atomic layer deposition of TiN on itself. The slab was cut from the crystal at rev-vdW-DF2's lattice (a = 4.230 Å), and is 6.4 Å thick, with its lowest 50% of atoms held and N and Ti outermost. In rev-vdW-DF2 it had the lowest surface energy of 6 endings with the film's own formula, of 6 low-index faces that aren't polar, each in its smallest cell. In rev-vdW-DF2's tests of this slab with Cl, CO and an adatom, a finer k-mesh than the energies' moved an energy of adsorption by up to 0.03 eV (1.4%), a wider cell (where the site was the same) by 0.010 eV (0.5%), and more held layers by 0.12 eV (6.2%), where the percentages are of those energies' mean size. Its low work function can bring the program's warning of density in the vacuum, but 7.5 Å more vacuum moved the energies of NH₃, NH₂ and Br by under 0.001 eV (0.1% of their binding). Vibrations are taken on a rigid slab, so by the reduced mass the stretch of a bond to one of its N, other than H's, can be a quarter or more too low.", "method": "Plane-wave PAW DFT in our DFT code. rev-vdW-DF2 made the structures and vibrations, from starts that learned potentials proposed, and r²SCAN+rVV10, optB88-vdW and RPBE are single points on those structures. optB88-vdW is close kin to rev-vdW-DF2, so their agreement shows little, and RPBE has no dispersion, so it binds large fragments too weakly. A star marks what is adsorbed. Each fragment is alone in its cell on a clean face, where a film that grows is crowded and rough. Energies are electronic, with no zero-point energy unless they say so. The slab is Ti48N48, with its lowest 48 atoms held, in a cell of 1.07 nm² by 25 Å, with a dipole correction. Its k-mesh is 2×2 shifted for structures and 3×3 for energies, which are extrapolated from a Gaussian smearing of 0.2 eV. Each energy had a search for lower electronic states. rev-vdW-DF2's also tested for a magnet, and the other methods have spin only where it found one. Wavenumbers are with the slab held still, so by the reduced mass the stretch of a bond to one of its atoms is too low, by up to about half where that atom is much the lighter. Reactants and products are each at their lowest found, and apart, from runs that aren't among those timed here. Atoms count as bonded within 1.22 times the sum of their covalent radii plus 0.1 Å, and hollows of different stacking aren't told apart.", "search": "The learned potential PET-MAD began 18 scans and 40 guesses with the bonds half made, and refined the lowest, which it also tried at 24 other places. Another learned potential climbed from 32 copies of the lowest tops. DFT tried 3 of the lowest paths, and a lower one may exist. Moves between sites and conformers are taken to be faster than the step. One calculator jumped between all these structures, which is the likely cause of any warning on its trajectory's energy.", "known_errors": ["Against 15 barriers of small molecules on Ru, Rh, Ir and NiAl, derived from measurements (three are those of functionals that match molecular beams, one of them RPBE), the mean absolute error was 0.41 eV (46% of the mean size) in rev-vdW-DF2, 0.50 (55%) in r²SCAN+rVV10, 0.35 (39%) in optB88-vdW and 0.16 (18%) in RPBE. On average rev-vdW-DF2 put the 7 from the gas 0.56 eV (77%) too low, the 5 splittings on the surface 0.29 eV (31%) too low and the 3 recombinations 0.28 eV (22%) too high. In rev-vdW-DF2, 29 differences between them of over 0.2 eV (0.87 on average) were 58% off, and 86% had the right sign. So rev-vdW-DF2 missed our pass mark (0.2 eV and 25%, with differences under 50% off and 85% right in sign). RPBE met it. Trends between faces are barely tested. No measured case had a halogen, a precursor or a large ligand, or was on Mo or a silicide.", "In all 26 whole reactions that were checked against tabulated enthalpies (of metal halides, carbonyls and RuO₄), all four methods put the way from the gaseous precursor to the film too far uphill, by a mean 1.6 to 1.9 eV a molecule (47% to 57% of the mean size). Their spread doesn't show this error, and how it's shared among the steps is unknown.", "A random 162 steps were searched again on PET-MAD alone, about three times as hard and from another seed. In rev-vdW-DF2 its top was over 0.1 eV lower (about 14% of a typical barrier) in 24, and that much higher in 11. Only 10 of the lower ones were converged saddles that lead to the products, and those were at most 0.5 eV lower.", "As a test of the program alone, VASP made r²SCAN+rVV10 single points on the same structures for 1099 steps of smaller fragments without spin. Its barriers differed from our DFT code's by a mean 0.004 eV (0.6% of their mean size), and by at most 0.03."], "outcome": "The top is a saddle that was converged on DFT's forces, with a negative curvature along its mode. DFT relaxations from its two sides gave the structures before and after it. Those could stop at 0.05 eV/Å, so either may be a shelf and no true minimum.", "top_above_the_reactants_eV": {"rev-vdW-DF2": 0.4, "r²SCAN+rVV10": 0.43, "optB88-vdW": 0.39, "RPBE": 0.4, "range": "0.04 eV, 10% of their mean size (0.04 eV without RPBE)"}, "rates": {"about": "By transition-state theory, at kT/h over the highest in free energy of the top and the two sides, with no tunnelling, diffusion or count of equivalent paths. Where two fragments meet, a constant is per site, and is to be multiplied by both coverages. The adsorbate's atoms vibrate harmonically on a rigid slab, with imaginary modes and those under 50 cm⁻¹ raised to that, which understates the entropy of what is loosely bound.", "°C": [200, 300, 400], "forward": {"rev-vdW-DF2_zero_point_change_to_the_top_eV": 0.01, "rev-vdW-DF2_prefactor_over_the_top_at_300_°C_per_s": "1.4e+13", "log10_rate_constant_per_s": {"rev-vdW-DF2": [8.8, 9.6, 10.2], "r²SCAN+rVV10": [8.4, 9.3, 9.9], "optB88-vdW": [8.8, 9.6, 10.2], "RPBE": [8.8, 9.6, 10.1], "range": [0.4, 0.3, 0.3], "range_without_RPBE": [0.4, 0.3, 0.3]}}}, "in_rev-vdW-DF2": {"apart": {"Ti(HBr)(NH)*": "Ti to 1 N and 4 Ti; N to 1 Ti", "Ti(NH)*": "Ti to 1 N and 4 Ti; N to 1 Ti"}, "along_the_path": {"before": {"eV_against_the_top_on_the_structures_mesh": -0.4, "parting_Ti1–Br2_Å": 2.52, "bonded": "Ti to 1 N and 4 Ti; N to 1 Ti"}, "top": {"eV_against_the_top_on_the_structures_mesh": 0.0, "parting_Ti1–Br2_Å": 3.62, "bonded": "Ti to 1 N and 4 Ti; N to 1 Ti"}, "after": {"eV_against_the_top_on_the_structures_mesh": -0.07, "parting_Ti1–Br2_Å": 4.68, "bonded": "Ti to 1 N and 4 Ti; Br to 1 Ti; N to 1 Ti"}}, "at_the_top": {"bonds_to_the_slab_Å": {"Ti1–N(s)": [1.91], "Ti1–Ti(s)": [2.82, 2.92, 3.08, 3.1], "N4–Ti(s)": [2.06]}, "own_bonds_Å": {"Br2–H3": 1.48, "Ti1–N4": 1.8, "N4–H5": 1.02}, "bader_charge_e": -0.06, "bader_charges_e": {"Ti1": 1.07, "Br2": -0.23, "H3": 0.07, "N4": -1.33, "H5": 0.36}, "work_function_eV": {"clean": 3.17, "with_it": 3.12}, "d_band_centre_of_the_bonded_atoms_when_clean_eV": 0.79, "largest_move_of_a_slab_atom_Å": 0.21, "wavenumbers_cm-1": "36i 22 50 74 134 142 212 226 264 299 332 465 737 2087 3427", "structure_Å": "Ti1 0.00 0.00 1.95; Br2 3.28 -1.03 3.09; H3 4.25 -1.45 4.12; N4 -0.42 1.75 2.09; H5 -0.54 2.51 2.77; Ti(s) -2.24 -0.56 -0.09; Ti(s) -0.52 2.02 0.05; Ti(s) 2.07 0.32 -0.09; Ti(s) 0.34 -2.27 -0.14; N(s) -0.08 -0.13 0.04"}}, "notes": ["HBr* has no energy, as it relaxed to Br* + H*."], "doubts": ["Some of these results are doubtful; see the notes after them."], "notes_on_the_results": {"doubts": ["No minimum was found for HBr on this face, so the barrier leaves out the products. With HBr as a gas they lie 0.71 eV above the reactants in rev-vdW-DF2, and 0.31 eV above this top, so freeing it takes at least that much more."]}, "run_times": ["a search for a fragment's poses with the learned potential PET-MAD (101 atoms): 411 s on 16 vCPUs (AMD EPYC).", "a search for a step's saddles with the learned potential PET-MAD (101 atoms): 1,876 s on 16 vCPUs (AMD EPYC).", "rev-vdW-DF2 search for a saddle and its ends in our DFT code, with the learned potential PET-MAD choosing the steps (101 atoms): 828 s on 16 vCPUs (AMD EPYC).", "rev-vdW-DF2 relaxation of a slab in our DFT code (96 atoms): 72 s on 16 vCPUs (Intel Xeon).", "rev-vdW-DF2 single point on a slab in our DFT code, with a search for lower electronic states, 3 runs (96 to 101 atoms): 53 to 418 s each on 16 vCPUs (AMD EPYC, Intel Xeon).", "r²SCAN+rVV10 single point on a slab in our DFT code, with a search for lower electronic states, 2 runs (96 to 101 atoms): 141 to 262 s each on 16 vCPUs (AMD EPYC, Intel Xeon).", "optB88-vdW single point on a slab in our DFT code, with a search for lower electronic states, 2 runs (96 to 101 atoms): 53 to 184 s each on 16 vCPUs (AMD EPYC, Intel Xeon).", "RPBE single point on a slab in our DFT code, with a search for lower electronic states, 2 runs (96 to 101 atoms): 44 to 125 s each on 16 vCPUs (AMD EPYC, Intel Xeon).", "searches for saddles and their ends with a learned potential, and not DFT (101 atoms): 24 s on one shared H100.", "rev-vdW-DF2 force constants of an adsorbate by finite differences in our DFT code (101 atoms): 581 s on 16 vCPUs (Intel Xeon)."]}